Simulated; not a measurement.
{"formula": "LiRhSe2", "space_group": "P-3m1", "property": "band gap", "method": {"name": "HSE06, without phonons or spin–orbit coupling, but for the values that name the coupling", "program": "dft", "known_error": "In our tests on 13 compounds of Ru, Rh or Os without moments, to which it gave under 2.3 eV, HSE06's gap was always wider than the measured one, by 0.35 eV on average."}, "notes": ["HSE06's band edges were sought on its k-mesh, at points where the ground state's bands lie at or near their edges, and where its own levels pointed to a narrower gap. So a place that symmetry doesn't fix is usually taken from those bands, and is only rough.", "Coordinates of k are in the reciprocal axes of the conventional cell."], "structure": {"cell": {"a": 3.756, "c": 5.902}, "sites": [["Li", "1a", 0, 0, 0], ["Rh", "1b", 0, 0, 0.5], ["Se", "2d", "1/3", "2/3", 0.284]], "relaxed_in": "r²SCAN", "starting_structure": "a calculated one from the Open Quantum Materials Database"}, "values": {"band_gap_eV": 1.3, "gap_type": "indirect", "valence_top_at": "near k = (0.08, 0.08, 0)", "conduction_bottom_at": "near k = (0.29, 0.29, 0)", "least_direct_gap_eV": 1.55, "least_direct_gap_at": "near k = (0.26, 0, 0.28)", "band_gap_with_spin_orbit_eV": 1.27}, "ground_state": {"method": "r²SCAN", "program": "dft", "energy_above_hull_meV_per_atom": 0, "band_gap_eV": 0.78, "magnetic_order": "none"}, "notes_on_the_results": {"notes": ["The gap with spin–orbit coupling is HSE06's, less the 0.03 eV that the coupling takes from the gap in r²SCAN on this structure."]}, "run_times": {"this_property": ["HSE06 single point with band energies (4 atoms, 240 k-points, bands at 6 k-points): 19 s on 16 vCPUs (Intel Xeon).", "r²SCAN+SOC single point with band energies (4 atoms, 240 k-points, with a search for the band edges over many further k-points): 7 s on 4 vCPUs (Intel Xeon).", "Together these used 5.5 vCPU-minutes.", "Of these, the runs added for a study of the band edges with spin–orbit coupling (methods run: r²SCAN+SOC) used 28 vCPU-seconds.", "A calculation may also rest on runs that weren't added for it."]}}